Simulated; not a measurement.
{"material": "amorphous As₄₃Se₅₇", "nominal_atomic_percent": {"As": 43.0, "Se": 57.0}, "how_its_cells_were_made": "A learned potential (a NEP) cooled 6 melts of about 100 atoms (starting temperature 1200 K) at 0.7 K/ps, under 0.3 GPa, and another, PET-MAD, annealed them. VASP, in r²SCAN+rVV10 without spin, then relaxed each glass's atoms and volume at 0 K. The melts were cooled under a load, which was chosen to bring six trial glasses near their measured densities. So fast a quench leaves more disorder than a real glass has, and the composition may really crystallise or unmix.", "cell": "Number 2 of 6. One cell's values scatter about the glass's.", "atoms_in_the_cell": {"As": 44, "Se": 58}, "structure": {"method": "A learned potential's quench, last relaxed in r²SCAN+rVV10 by our DFT code.", "cubic_cell_side_angstrom": 14.317, "positions_angstrom": {"As": [[6.09, 13.94, 0.88], [0.41, 2.11, 13.48], [4.57, 7.55, 8.05], [2.71, 3.1, 1.8], [8.2, 7.95, 0.26], [12.32, 3.42, 10.36], [13.95, 5.48, 12.71], [3.75, 11.64, 8.49], [4.01, 2.85, 9.28], [1.25, 11.98, 8.45], [9.59, 6.61, 4.33], [6.83, 13.8, 5.8], [13.02, 12.98, 3.52], [9.13, 13.18, 6.59], [14.3, 9.6, 13.25], [11.12, 9.41, 7.59], [10.01, 1.87, 7.91], [3.61, 12.11, 13.53], [3.06, 0.22, 6.49], [7.63, 9.08, 7.77], [1.3, 6.97, 7.67], [0.96, 10.22, 3.93], [8.83, 12.26, 3.32], [6.66, 2.73, 12.74], [11.81, 13.33, 0.22], [1.87, 0.3, 4.26], [10.9, 9.12, 13.53], [9.59, 11.25, 9.94], [6.0, 5.36, 3.25], [7.34, 9.37, 2.09], [6.56, 5.71, 9.95], [12.77, 7.92, 5.34], [8.97, 0.43, 12.83], [14.02, 3.98, 8.63], [4.91, 2.94, 6.01], [0.73, 8.37, 2.27], [11.56, 6.34, 1.03], [4.26, 8.98, 1.45], [11.28, 5.97, 7.65], [5.42, 0.64, 3.07], [6.2, 7.35, 13.24], [3.18, 6.72, 1.16], [13.77, 13.39, 11.39], [6.1, 13.53, 10.98]], "Se": [[0.68, 12.1, 2.43], [2.12, 1.1, 0.62], [11.32, 0.88, 13.1], [9.76, 4.71, 1.09], [5.14, 5.6, 0.17], [1.12, 11.74, 10.85], [0.14, 8.84, 6.81], [8.7, 14.27, 8.7], [2.92, 3.6, 7.21], [7.49, 1.15, 4.16], [10.48, 0.76, 5.84], [5.13, 2.76, 1.93], [4.43, 4.83, 10.64], [5.49, 9.24, 6.57], [12.35, 9.93, 11.82], [3.59, 12.22, 6.14], [0.85, 1.1, 11.34], [9.59, 10.05, 2.67], [8.53, 2.23, 11.26], [1.03, 7.45, 12.69], [6.1, 2.59, 8.11], [5.66, 11.58, 12.34], [14.04, 6.71, 3.68], [9.59, 4.39, 3.42], [5.86, 8.01, 10.03], [5.01, 1.02, 12.18], [2.0, 2.73, 4.07], [14.09, 12.92, 13.72], [2.58, 8.51, 8.99], [4.4, 12.3, 1.46], [8.62, 9.64, 12.89], [6.04, 5.05, 5.66], [8.01, 1.83, 0.25], [8.06, 12.56, 1.04], [9.25, 9.57, 6.04], [14.12, 6.24, 9.42], [1.64, 4.05, 12.74], [4.15, 13.75, 9.56], [11.39, 11.71, 8.38], [7.72, 5.89, 12.05], [13.15, 9.24, 1.05], [11.86, 1.29, 9.33], [12.57, 4.18, 6.71], [12.44, 0.45, 2.01], [13.58, 5.03, 0.74], [9.18, 5.52, 6.45], [10.52, 4.88, 9.71], [14.02, 0.04, 5.22], [2.99, 9.79, 13.89], [12.43, 10.07, 4.49], [3.41, 9.78, 3.54], [7.49, 11.36, 8.68], [1.27, 0.08, 8.17], [7.24, 7.59, 3.88], [9.92, 8.84, 9.66], [3.76, 6.13, 3.46], [11.14, 6.74, 13.02], [6.67, 11.87, 4.33]]}}, "density": {"method": "The volume that VASP's r²SCAN+rVV10 gave after the learned potential's quench.", "known_error": "It was about 4% under the measured density in 32 chalcogenide glasses and films.", "g_per_cm3": 4.46}, "thermal_conductivity": {"method": "Calculated by the harmonic theory of Allen and Feldman, in r²SCAN+rVV10 without spin, by our plane-wave PAW DFT code. That relaxed the cell's atoms again at its volume, to 0.003 eV/Å, and found its force constants by perturbation theory, at 300 eV and Γ. They were interpolated to 4×4×4 wavevectors, with the long-ranged forces of the Born charges. A mode's diffusivity sums its couplings to the others by the heat flux, and we gave that sum's delta function a Gaussian's standard deviation of 0.39 meV, which is four spacings of the lower half of the modes. The modes have Bose–Einstein statistics, and the structure is frozen at every temperature. Anharmonicity, the long free paths of sound waves, any electrons' heat and a film's interfaces are left out.", "known_error": "It usually reads low, and it failed its check on changes. For about 35 chalcogenide glasses and films at room temperature, it gave a median of about 0.75 of the measured value, and 0.6 to 1.15 for eight in ten. Most bulk selenides read about 0.7, as did Ge₂Sb₂Te₅, the best-measured film, while one laboratory's films and two Te-rich glasses mostly read high. It followed the changes among bulk Ge–Ga–Se glasses, but among like tellurides it did worse than assuming none. Other temperatures are unchecked, and many such glasses soften or crystallise below 600 K.", "at_300_k_w_per_m_k": 0.152, "along_x_y_and_z_at_300_k_w_per_m_k": [0.152, 0.14, 0.165], "by_temperature_w_per_m_k": {"100 K": 0.134, "150 K": 0.144, "200 K": 0.149, "250 K": 0.151, "300 K": 0.152, "400 K": 0.154, "500 K": 0.154, "600 K": 0.155}}, "dielectric_response": {"method": "Perturbation theory in r²SCAN+rVV10 by our DFT code, on one shifted k-point, with the ions' part from the harmonic modes at Γ. One soft mode can dominate that part in a cell.", "known_error": "These weren't checked against measurements, and defect levels in a quenched cell's gap can inflate them. In 99 chalcogenide cells the electronic constant was a median 6% above that of a method in VASP, and the static one 9%.", "electronic_dielectric_constant": 8.58, "static_dielectric_constant": 13.4, "mean_born_charges_e": {"As": 1.61, "Se": -1.22}}, "run_times": ["r²SCAN+rVV10 relaxation, perturbation theory with a field and Allen–Feldman sums in our DFT code (102 atoms): 1,332 s on 16 vCPUs (AMD EPYC)."]}